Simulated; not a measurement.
{"series": "BH2Br* → BH2* + Br*, on the clean faces of conductors", "what_changes": "the face", "about": "These values are gathered from the members' own records, and the series may have further members that aren't given here. A pair of members is compared in the methods that have both. The methods disagree on it if two put it in opposite orders, each by more than any stated margin, and it's otherwise too close to tell if one is within that margin. Signs are counted likewise. A percentage is null where the mean size is within the margin. Agreement between methods doesn't show that they're right.", "quantities": [{"quantity": "the reaction's energy, in eV", "methods_and_checks": ["Plane-wave PAW DFT. rev-vdW-DF2 made the structures and vibrations, from starts that learned potentials proposed, and r²SCAN+rVV10, optB88-vdW and RPBE are single points on those structures. optB88-vdW is close kin to rev-vdW-DF2, so their agreement shows little, and RPBE has no dispersion, so it binds large fragments too weakly. A star marks what is adsorbed. Each fragment is alone in its cell on a clean face, where a film that grows is crowded and rough. Energies are electronic, with no zero-point energy unless they say so. Against 9 binding energies of H, O and small molecules on Ru, Rh and Ir, derived from measurements, the mean absolute error was 0.33 eV (29% of the mean size) in rev-vdW-DF2, 0.49 (43%) in r²SCAN+rVV10, 0.33 (29%) in optB88-vdW and 0.29 (25%) in RPBE. In rev-vdW-DF2, all of them were too strong. RPBE's error is mostly that of NH₃ and two alkanes, which it binds too weakly or not at all. In rev-vdW-DF2, 7 differences between them of over 0.2 eV (0.61 on average) were 25% off, and 100% had the right sign. So rev-vdW-DF2 missed our pass mark (0.2 eV and 25%, with differences under 50% off and 85% right in sign). Trends between faces are barely tested. No measured case had a halogen, a precursor or a large ligand, or was on Mo or a compound."], "members": [{"member": "Mo(110)", "rev-vdW-DF2": -1.04, "r²SCAN+rVV10": -1.17, "optB88-vdW": -1.03, "RPBE": -0.95}, {"member": "Mo(321)", "rev-vdW-DF2": -1.5, "r²SCAN+rVV10": -1.68, "optB88-vdW": -1.5, "RPBE": -1.69}, {"member": "W(110)", "rev-vdW-DF2": -0.94, "r²SCAN+rVV10": -1.12, "optB88-vdW": -0.91, "RPBE": -0.87}], "agreement": {"margin": 0.05, "all methods but RPBE": {"on_each_member's_sign": {"agree": 3, "disagree": 0}, "on_each_pair's_order": {"agree": 2, "disagree": 0, "too_close_to_tell": 1}}, "all methods": {"on_each_member's_sign": {"agree": 3, "disagree": 0}, "on_each_pair's_order": {"agree": 2, "disagree": 0, "too_close_to_tell": 1}}, "r²SCAN+rVV10 against rev-vdW-DF2": {"on_each_member's_sign": {"agree": 3, "disagree": 0}, "on_each_pair's_order": {"agree": 2, "disagree": 0, "too_close_to_tell": 1}, "mean_difference": -0.163, "mean_absolute_difference_as_percent_of_the_mean_size": 14.1, "mean_absolute_difference_in_changes_between_members_as_percent_of_their_mean_size": 8.9}, "optB88-vdW against rev-vdW-DF2": {"on_each_member's_sign": {"agree": 3, "disagree": 0}, "on_each_pair's_order": {"agree": 3, "disagree": 0}, "mean_difference": 0.0133, "mean_absolute_difference_as_percent_of_the_mean_size": 1.1, "mean_absolute_difference_in_changes_between_members_as_percent_of_their_mean_size": 5.4}, "RPBE against rev-vdW-DF2": {"on_each_member's_sign": {"agree": 3, "disagree": 0}, "on_each_pair's_order": {"agree": 3, "disagree": 0}, "mean_difference": -0.01, "mean_absolute_difference_as_percent_of_the_mean_size": 10.1, "mean_absolute_difference_in_changes_between_members_as_percent_of_their_mean_size": 50.0}}}, {"quantity": "the barrier, as the rise from the reactants to the highest of them, the top and the products, in eV", "methods_and_checks": ["Plane-wave PAW DFT. rev-vdW-DF2 made the structures and vibrations, from starts that learned potentials proposed, and r²SCAN+rVV10, optB88-vdW and RPBE are single points on those structures. optB88-vdW is close kin to rev-vdW-DF2, so their agreement shows little, and RPBE has no dispersion, so it binds large fragments too weakly. A star marks what is adsorbed. Each fragment is alone in its cell on a clean face, where a film that grows is crowded and rough. Energies are electronic, with no zero-point energy unless they say so. Against 15 barriers of small molecules on Ru, Rh, Ir and NiAl, derived from measurements (three are those of functionals that match molecular beams, one of them RPBE), the mean absolute error was 0.41 eV (46% of the mean size) in rev-vdW-DF2, 0.50 (55%) in r²SCAN+rVV10, 0.35 (39%) in optB88-vdW and 0.16 (18%) in RPBE. On average rev-vdW-DF2 put the 7 from the gas 0.56 eV (77%) too low, the 5 splittings on the surface 0.29 eV (31%) too low and the 3 recombinations 0.28 eV (22%) too high. In rev-vdW-DF2, 29 differences between them of over 0.2 eV (0.87 on average) were 58% off, and 86% had the right sign. So rev-vdW-DF2 missed our pass mark (0.2 eV and 25%, with differences under 50% off and 85% right in sign). RPBE met it. Trends between faces are barely tested. No measured case had a halogen, a precursor or a large ligand, or was on Mo or a silicide."], "members": [{"member": "Mo(110)", "note": "The saddle's mode hardly changes the reacting B–Br distance, so it's mainly another motion, such as a turn, a slide or an approach to the slab.", "rev-vdW-DF2": 0.03, "r²SCAN+rVV10": 0.02, "optB88-vdW": 0.03, "RPBE": 0.07}, {"member": "Mo(321)", "rev-vdW-DF2": 0.0, "r²SCAN+rVV10": 0.01, "optB88-vdW": 0.0, "RPBE": 0.0}, {"member": "W(110)", "rev-vdW-DF2": 0.05, "r²SCAN+rVV10": 0.05, "optB88-vdW": 0.04, "RPBE": 0.06}], "agreement": {"margin": 0.05, "all methods but RPBE": {"on_each_member's_sign": {"agree": 0, "disagree": 0, "too_close_to_tell": 3}, "on_each_pair's_order": {"agree": 0, "disagree": 0, "too_close_to_tell": 3}}, "all methods": {"on_each_member's_sign": {"agree": 0, "disagree": 0, "too_close_to_tell": 3}, "on_each_pair's_order": {"agree": 0, "disagree": 0, "too_close_to_tell": 3}}, "r²SCAN+rVV10 against rev-vdW-DF2": {"on_each_member's_sign": {"agree": 0, "disagree": 0, "too_close_to_tell": 3}, "on_each_pair's_order": {"agree": 0, "disagree": 0, "too_close_to_tell": 3}, "mean_difference": 0.0, "mean_absolute_difference_as_percent_of_the_mean_size": null, "mean_absolute_difference_in_changes_between_members_as_percent_of_their_mean_size": null}, "optB88-vdW against rev-vdW-DF2": {"on_each_member's_sign": {"agree": 0, "disagree": 0, "too_close_to_tell": 3}, "on_each_pair's_order": {"agree": 0, "disagree": 0, "too_close_to_tell": 3}, "mean_difference": -0.00333, "mean_absolute_difference_as_percent_of_the_mean_size": null, "mean_absolute_difference_in_changes_between_members_as_percent_of_their_mean_size": null}, "RPBE against rev-vdW-DF2": {"on_each_member's_sign": {"agree": 0, "disagree": 0, "too_close_to_tell": 3}, "on_each_pair's_order": {"agree": 0, "disagree": 0, "too_close_to_tell": 3}, "mean_difference": 0.0167, "mean_absolute_difference_as_percent_of_the_mean_size": null, "mean_absolute_difference_in_changes_between_members_as_percent_of_their_mean_size": null}}}]}